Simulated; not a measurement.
{"formula": "Bi3InO7", "space_group": "C222_1", "property": "orbital make-up of the electronic states", "method": {"name": "r²SCAN, with Löwdin's projections of the states", "program": "our DFT code", "known_error": "In our tests on 61 crystals, our DFT code and VASP agreed within 0.05 eV on a centre and 1 point on a share nine times in ten, but another choice of orbitals often changes a share by 10 to 60% of itself, and typically moves a centre by 0.1 eV, or by 0.3 for an early metal's d and 0.7 for a metal's p."}, "notes": ["Our DFT code projects the states on free atoms' orbitals, made orthogonal by Löwdin's method, and our own script averages over energy, so counts and shares are approximate.", "A shell's centre is the mean energy of the middle 80% of its filled states, over all its element's atoms, and its marks are the means around their 10% and 90% points. Its count includes its share of the bonds, so a formally empty shell has one too.", "What a shell has below the lowest energy that is counted, as in the 2s bands of N, O and F, is left out, so its count can be short.", "Energies are from the valence-band top, and states are counted down to −12 eV, or −17 for Bi 6s and In 5s. A shell may have gaps between its marks, so its centre is a mean and needn't be a level. Weight in a distant band can pull a mark far out, and the centre too.", "The shares of the highest filled and the lowest empty state are means over any states that are degenerate with them. Those within 0.3 eV can differ, since a flatter band nearby can outweigh that state.", "The rest of the states lies in shells that aren't named, such as most elements' outer s, or in no orbital, as between the atoms.", "These states are calculated without spin–orbit coupling, which would split Bi 6p and In 5p.", "The remaining notes are on the crystal's structure and ground state.", "The gap of an oxide of Zn, Cd, In or tetravalent Sn in r²SCAN is often half the real one."], "structure": {"cell": {"a": 7.806, "b": 10.663, "c": 7.648}, "sites": [["Bi", "4a", 0.0421, 0, 0], ["Bi", "8c", 0.231, 0.2653, 0.765], ["In", "4a", 0.5083, 0, 0], ["O", "4b", 0, 0.1488, 0.25], ["O", "4b", 0, 0.5913, 0.25], ["O", "4b", 0, 0.8502, 0.25], ["O", "8c", 0.1988, 0.357, 0.04], ["O", "8c", 0.2182, 0.3849, 0.4471]], "relaxed_in": "r²SCAN", "starting_structure": "a calculated one from the Alexandria database"}, "values": {"filled_shells": {"Bi 6s": {"electrons_per_atom": 1.6, "centre_eV": -9.05, "lower_mark_eV": -10.6, "upper_mark_eV": -1.4}, "Bi 6p": {"electrons_per_atom": 1.3, "centre_eV": -4.43, "lower_mark_eV": -5.6, "upper_mark_eV": -2.5}, "In 5s": {"electrons_per_atom": 0.5, "centre_eV": -5.48, "lower_mark_eV": -7.1, "upper_mark_eV": -3.8}, "In 5p": {"electrons_per_atom": 0.7, "centre_eV": -3.92, "lower_mark_eV": -5.5, "upper_mark_eV": -2.2}, "O 2p": {"electrons_per_atom": 4.9, "centre_eV": -3.06, "lower_mark_eV": -5.9, "upper_mark_eV": -1.3}}, "shares_within_0.3_eV_of_the_valence_band_top_percent": {"O 2p": 69, "Bi 6s": 21, "Bi 6p": 6, "the rest": 4}, "shares_within_0.3_eV_of_the_conduction_band_bottom_percent": {"O 2p": 67, "Bi 6s": 25, "Bi 6p": 3, "In 5p": 1, "the rest": 3}, "shares_of_the_highest_filled_state_percent": {"O 2p": 67, "Bi 6s": 22, "Bi 6p": 9, "the rest": 3}, "shares_of_the_lowest_empty_state_percent": {"O 2p": 67, "Bi 6s": 24, "Bi 6p": 4, "In 5p": 1, "the rest": 4}}, "ground_state": {"method": "r²SCAN", "program": "our DFT code", "energy_above_hull_meV_per_atom": 87, "magnetic_order": "none"}, "notes_on_the_results": {"notes": ["The remaining notes are on the crystal's structure and ground state.", "The crystal lies 87 meV per atom above another structure of this formula, one from our own calculations in space group Ima2."]}, "run_times": {"this_property": ["Our DFT code, r²SCAN single point with density of states (22 atoms, 100 k-points, 648-point k-mesh for the density of states): 63 s on 16 vCPUs (AMD EPYC)."]}}